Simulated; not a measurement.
{"formula": "HfS2", "space_group": "P-3m1", "property": "point defect", "of": {"defect": "O on S's site"}, "method": {"name": "r²SCAN+rVV10 supercell at one k-point, searched from several starting structures in PBEsol, corrected for its size, and set against HSE06's band edges", "program": "VASP 6.6.1, with our DFT code for the band edges and the permittivity, and pydefect 0.10.1 for the correction", "known_error": "This sort of defect wasn't checked systematically, but donors' levels deeper than 0.1 eV were 0.4 eV from measured ones on average, and anion vacancies' 0.6 eV; formation energies were 0.5 eV off for Schottky and Frenkel pairs, nearly all in halides, and a like calculation of neutral oxygen vacancies was 0.8 eV off."}, "notes": ["Charges from +2 to −2 were calculated, in a supercell of 54 atoms whose images lie 10.9 Å apart. There, at one mean-value k-point, away from Γ, VASP relaxed 15 defect structures with PBEsol, and then, with r²SCAN+rVV10, the best at each charge that the defect held. A relaxation stops, often at its first step in the second functional, once it is predicted to gain under 4 meV more in the first or 8 meV in the second, and that gain is counted. One that runs out of steps may have up to 50 meV left. The size correction (after Kumagai and Oba) uses a static permittivity of 5 to 36 by axis.", "O₂ is taken as no richer than at 1000 K and 1 bar, and all else is at 0 K.", "An electron that might trap itself beside it wasn't sought. Only the nearest neighbours are listed, so longer bonds may be left out.", "The remaining notes are on the crystal's structure and ground state.", "A crystal with this formula and space group has been made, but this one began from another, predicted structure, and needn't have the same arrangement of atoms.", "The gap in r²SCAN+rVV10 is typically 20 to 30% too narrow, by our tests."], "caution": "Some of these results are doubtful; see the notes after them.", "values": {"host_band_gap_eV": 1.86, "stable_charges": [0], "transition_levels": [], "formation_energy_with_fermi_level_at_valence_band_top_eV": {"0": 0.56}, "formation_energy_with_fermi_level_in_mid_gap_eV": 0.56, "growth_for_these_energies": {"favours_the_defect": "most", "chemical_potentials_from_elements_at_0_K_eV": {"O": -3.3, "S": -0.15}, "in_equilibrium_with": ["solid HfOS from the Materials Project"]}}, "structure": {"cell": {"a": 3.63, "c": 5.88}, "sites": [["Hf", "1a", 0, 0, 0], ["S", "2d", "1/3", "2/3", 0.2446]], "relaxed_in": "r²SCAN+rVV10", "starting_structure": "a guess, made by putting other elements into another crystal's structure, and relaxing or resizing it with learned potentials"}, "ground_state": {"method": "r²SCAN+rVV10", "program": "our DFT code", "energy_above_hull_meV_per_atom": 0, "magnetic_order": "none"}, "notes_on_the_results": {"notes": ["Aligned by the mean electrostatic potential, HSE06's valence-band top lies 0.30 eV below r²SCAN+rVV10's, and its conduction-band bottom 0.20 eV above r²SCAN+rVV10's, whose gap is 1.35 eV with the supercell's settings. These values leave out spin–orbit coupling, which hardly changes the ground state's gap. Unless it is said below, a deep level stays put while those edges move, so its depth changes by that edge's shift.", "The defect is neutral at every Fermi level, with no level in the gap.", "At a charge of 0, it has 3 Hf at 2.10 Å, where S had 3 Hf at 2.54 Å, and lies 0.7 Å off the site.", "With the Fermi level at the valence-band top, the formation energy is 2.43 eV at a charge of +2. By these runs that charge is never stable, and in a larger cell the defect may not keep it.", "The remaining notes are on the crystal's structure and ground state.", "The crystal's relaxation began in space group P-3m1 with 9 atoms in the primitive cell, and ended within 0.03 Å of a smaller cell in that group.", "Only estimates put some other structures of this formula higher, so one may still be lower. They rest on stored DFT results in our DFT code's r²SCAN, shifted by a fit to the scale of our DFT code's r²SCAN+rVV10. Only the shift depends on structures that a learned potential relaxed."]}, "run_times": {"this_property": ["Our DFT code, r²SCAN single point, 2 runs (3 atoms): 4 s (196 k-points) and 5 s (700 k-points) on 4 vCPUs (AMD EPYC).", "Our DFT code, r²SCAN single point with band energies, 3 runs (3 atoms): from 6 s (196 k-points, bands at 119 k-points) to 6 s (320 k-points, bands at 4 k-points) on 4 vCPUs (AMD EPYC), summing to 18 s.", "Our DFT code, HSE06 single point with band energies (3 atoms, 288 k-points, bands at 4 k-points): 49 s on 16 vCPUs (Intel Xeon).", "Our DFT code, r²SCAN DFPT Γ-point phonons, permittivity and Born charges with their ground state (3 atoms, 288 k-points, further k-points of its own for the field's response): 27 s on 4 vCPUs (AMD EPYC).", "pydefect, finite-size charge corrections, 17 runs: 2 to 4 s each on 4 vCPUs, summing to 46 s.", "Its runs, timed or not, include those on the perfect crystal, and any on an element, but not those behind its hull of competing phases."]}}